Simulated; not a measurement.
{"material": "amorphous Ge₃₇Te₅₅Se₈", "family": "selector and phase-change alloys", "design": {"base": "Te", "second": "Ge", "second_percent": 37, "third": "Se", "third_percent": 8, "fourth": null, "fourth_percent": 0}, "nominal_atomic_percent": {"Ge": 37.0, "Se": 8.0, "Te": 55.0}, "method": "One cell of this glass, which learned potentials quenched from the melt and DFT then relaxed. One cell's values scatter about the glass's. The melts were cooled under a load, which was chosen to bring six trial glasses near their measured densities. So fast a quench leaves more disorder than a real glass has, and the composition may really crystallise or unmix. VASP then calculated the cells in r²SCAN+rVV10 at one k-point, without spin. A cell counts as relaxed if no force is over 0.15 eV/Å. A learned potential proposes how the ions follow a strain or a field, and directions in which it slides are pinned. That can leave one cell's modulus a fifth too high. The moduli are Voigt's averages, an upper bound. Neighbours are counted within 0.4 Å of the sum of their covalent radii but not across four-membered rings, and their means are over the atoms. The mean bond length averages each kind of bond's median. The formation energy is from the elements' crystals and molecules, whose runs had their own cutoff and k-meshes, with no correction. The electrons' responses are plain r²SCAN's. The spectrum is of independent electrons on a finer mesh, with the empty bands raised by HSE06's shift. Tauc's line is fitted where α is 100,000 to 400,000 per cm. The index is at 1550 nm, from that spectrum alone. The index leaves out the defects' absorption, below the Tauc gap or under 0.25 eV in r²SCAN. A nearly gapless cell's index can be a fifth from the others'.", "check_against_measurements": {"summary": "Against measurements on chalcogenide films and glasses, this method's mean error, and its root-mean-square error in a change, were: density 3% low and 4% (32 cases, and 1 with no value); Young's modulus 14% low and 20% (32 cases); index 7% high and 11% (18 cases); dielectric constant κ 4% high and 24% (8 cases, and 2 with no value); Tauc gap 22% low and 29% (27 cases). Over amorphous materials of all sorts, they were 1% high and 2% for 50 bond lengths, and 1% high and 13% for 53 coordination numbers. Between like materials the Tauc gap did no better than predicting no change. There were too few cases to judge dielectric constant κ. No formation energy or thermal conductivity was compared.", "properties": {"density": {"bar": "met", "least_change_taken_as_resolved": "10%"}, "Young's modulus": {"bar": "missed, with an error in a change of 20%, against a bar of 13% and 44% for predicting no change", "least_change_taken_as_resolved": "22%"}, "refractive index": {"bar": "missed, with an error in a change of 11%, against a bar of 3.5% and 22% for predicting no change", "least_change_taken_as_resolved": "13%"}, "mean bond length": {"bar": "missed, with an error in a change of 2.7% among films, against a bar of 2% and 22% for predicting no change", "least_change_taken_as_resolved": "4%"}, "mean coordination number": {"bar": "missed, with an error in a change of 13% (15% among films), against a bar of 10% and 69% for predicting no change", "least_change_taken_as_resolved": "17%"}}, "failed": {"Tauc gap, between like materials": "an error in a change of 29%, against a bar of 9% and 24% for predicting no change"}}, "atoms_in_the_cell": {"Ge": 37, "Se": 8, "Te": 55}, "density_g_per_cm3": 5.26, "youngs_modulus_gpa": 21.328, "mean_coordination": 2.78, "mean_bond_length_angstrom": 2.653, "formation_energy_ev_per_atom": 0.025, "static_dielectric_constant": 22.586, "refractive_index": 4.24, "tauc_gap_ev": 0.597, "bulk_modulus_gpa": 15.124, "shear_modulus_gpa": 8.43, "electronic_dielectric_constant": 13.543, "hse06_gap_between_levels_at_gamma_ev": 0.789, "failures": [], "structure_from_the_learned_potential": {"cubic_cell_side_angstrom": 14.738, "positions_angstrom": {"Ge": [[0.152, 14.273, 9.854], [7.123, 7.481, 9.698], [13.967, 11.62, 3.141], [10.521, 5.144, 9.109], [5.021, 12.369, 2.189], [0.033, 3.19, 1.023], [1.376, 10.223, 13.343], [7.978, 13.895, 3.231], [4.709, 4.208, 7.877], [7.056, 13.157, 10.549], [6.115, 7.061, 0.531], [12.678, 0.922, 13.015], [13.64, 6.723, 10.425], [12.701, 9.405, 3.872], [4.505, 10.122, 10.925], [10.012, 6.272, 0.19], [0.863, 12.146, 0.144], [2.127, 7.174, 0.892], [11.038, 12.58, 11.991], [1.795, 8.302, 4.734], [0.391, 6.528, 13.949], [8.942, 10.043, 10.953], [9.684, 6.955, 6.048], [9.045, 11.678, 14.43], [11.569, 0.176, 4.363], [3.377, 13.712, 7.732], [5.686, 0.567, 14.567], [8.654, 8.602, 2.724], [4.623, 8.406, 7.201], [5.242, 1.33, 10.673], [7.636, 4.96, 12.642], [12.79, 12.809, 6.604], [13.601, 6.805, 6.517], [11.695, 3.431, 12.497], [13.574, 9.167, 7.305], [5.352, 1.301, 4.776], [3.209, 3.404, 1.915]], "Se": [[6.469, 6.923, 7.39], [3.708, 5.904, 2.071], [10.306, 7.549, 8.236], [1.953, 3.328, 14.402], [14.184, 12.315, 8.424], [10.725, 10.334, 12.776], [9.996, 13.891, 13.628], [7.043, 13.472, 1.013]], "Te": [[4.511, 3.699, 5.196], [13.18, 5.146, 0.264], [0.937, 3.31, 3.398], [6.997, 11.293, 12.521], [11.527, 10.481, 6.202], [13.15, 1.608, 9.37], [3.681, 0.032, 3.162], [13.464, 5.056, 8.409], [3.479, 9.039, 14.426], [9.4, 3.64, 14.061], [0.298, 7.954, 2.612], [6.468, 2.045, 8.419], [1.695, 14.552, 14.384], [14.066, 13.99, 4.517], [4.125, 13.217, 13.809], [11.882, 6.487, 4.567], [2.812, 7.025, 8.554], [5.169, 10.673, 8.369], [10.418, 13.104, 2.923], [1.681, 0.967, 7.211], [10.561, 2.022, 10.342], [13.392, 9.276, 9.897], [10.657, 3.266, 6.351], [11.362, 6.119, 11.585], [5.422, 4.189, 13.718], [6.682, 9.647, 1.426], [1.127, 5.964, 11.54], [4.581, 7.421, 10.822], [11.53, 2.685, 3.728], [13.916, 8.818, 13.665], [3.942, 3.48, 11.362], [14.671, 2.273, 11.658], [13.079, 12.167, 0.721], [1.875, 10.649, 10.837], [1.32, 6.058, 5.943], [1.804, 11.415, 2.482], [2.717, 12.901, 5.14], [7.718, 4.792, 10.071], [3.802, 13.899, 10.454], [8.189, 6.034, 2.247], [13.59, 13.167, 12.074], [13.503, 0.916, 0.86], [10.935, 14.616, 6.899], [1.02, 10.261, 6.306], [9.736, 12.51, 9.757], [2.329, 3.17, 8.735], [8.346, 4.67, 6.044], [8.092, 7.464, 13.227], [4.37, 8.62, 4.608], [7.724, 1.669, 3.783], [7.289, 0.667, 12.198], [6.569, 12.168, 4.527], [5.885, 14.455, 6.895], [10.953, 9.382, 1.776], [8.313, 9.03, 5.229]]}}, "structure_relaxed_by_dft": {"cubic_cell_side_angstrom": 14.833, "positions_angstrom": {"Ge": [[0.878, 0.014, 9.201], [7.163, 7.686, 9.727], [14.07, 11.607, 3.04], [10.539, 5.398, 9.268], [4.898, 12.499, 2.035], [14.739, 3.185, 1.016], [1.435, 10.282, 13.341], [8.038, 14.014, 3.207], [4.677, 4.172, 7.964], [6.917, 13.131, 10.875], [6.299, 7.196, 0.747], [12.588, 0.905, 13.026], [13.672, 6.809, 10.475], [12.995, 9.404, 3.966], [4.658, 10.409, 10.91], [10.059, 6.395, 0.134], [0.815, 12.141, 0.075], [2.108, 7.128, 0.868], [10.983, 12.713, 12.219], [1.777, 8.124, 4.714], [0.389, 6.544, 13.985], [8.948, 10.094, 11.272], [9.858, 6.972, 6.178], [9.075, 11.85, 14.745], [11.632, 0.031, 4.452], [3.647, 13.41, 7.638], [5.573, 0.571, 14.711], [8.951, 8.631, 2.853], [4.612, 8.411, 7.19], [4.924, 1.335, 10.723], [7.591, 5.097, 12.707], [13.31, 12.969, 6.699], [13.641, 6.78, 6.598], [11.74, 3.592, 12.442], [13.741, 9.172, 7.305], [5.446, 1.281, 4.743], [3.097, 3.386, 1.938]], "Se": [[6.513, 7.012, 7.439], [3.68, 5.868, 2.063], [10.52, 7.831, 8.259], [1.859, 3.414, 14.55], [0.15, 12.548, 8.327], [10.739, 10.461, 13.055], [9.915, 14.067, 13.812], [7.039, 13.581, 1.015]], "Te": [[4.607, 3.659, 5.237], [13.226, 5.24, 0.287], [0.803, 3.213, 3.407], [7.015, 11.327, 12.912], [11.841, 10.756, 6.355], [13.152, 1.525, 9.498], [3.705, 0.068, 3.077], [13.44, 5.057, 8.537], [3.458, 9.058, 14.564], [9.415, 3.797, 14.078], [0.215, 7.644, 2.663], [6.319, 1.958, 8.54], [1.665, 14.564, 14.583], [14.173, 14.041, 4.372], [4.124, 13.177, 14.091], [11.94, 6.33, 4.663], [2.85, 7.125, 8.688], [5.3, 10.704, 8.284], [10.44, 13.112, 2.914], [2.164, 0.896, 6.935], [10.527, 2.451, 10.209], [13.618, 9.341, 9.887], [10.676, 3.053, 6.507], [11.388, 6.388, 11.721], [5.385, 4.265, 13.765], [6.98, 9.755, 1.606], [1.002, 5.866, 11.577], [4.603, 7.674, 10.878], [11.536, 2.563, 3.855], [14.055, 8.848, 13.645], [3.898, 3.648, 11.411], [14.602, 2.216, 11.779], [13.134, 12.25, 0.65], [1.964, 10.841, 10.852], [1.254, 5.986, 6.111], [1.741, 11.197, 2.319], [2.642, 13.163, 5.041], [7.756, 4.968, 10.147], [3.247, 14.081, 10.609], [8.394, 6.09, 2.35], [13.47, 13.345, 12.05], [13.549, 0.887, 0.752], [11.337, 14.691, 7.091], [1.101, 10.161, 6.226], [9.515, 12.655, 10.026], [2.266, 3.134, 8.754], [8.478, 4.687, 6.288], [8.011, 7.597, 13.38], [4.363, 8.413, 4.572], [7.78, 1.709, 3.67], [7.015, 0.7, 12.308], [6.671, 12.322, 4.603], [6.116, 14.441, 6.748], [11.247, 9.331, 1.866], [8.577, 9.079, 5.343]]}}, "run_times": ["melt and quench on a learned NEP in LAMMPS, and an anneal on PET-MAD-S 1.6, 6 runs (100 atoms): 1,004 to 1,510 s each on 4 vCPUs (AMD EPYC).", "r²SCAN+rVV10 relaxation in VASP, 6 runs (100 atoms): 862 to 1,244 s each on 16 vCPUs (AMD EPYC, Intel Xeon).", "r²SCAN response to a field in VASP, 2 runs (100 atoms): 2,919 to 4,714 s each on 16 vCPUs (AMD EPYC, Intel Xeon).", "r²SCAN+rVV10 force constants in VASP, 2 runs (100 atoms): 682 to 760 s each on 16 vCPUs (AMD EPYC).", "r²SCAN+rVV10 elastic constants in VASP, 6 runs (100 atoms): 1,078 to 1,733 s each on 16 vCPUs (AMD EPYC, Intel Xeon).", "HSE06 levels in VASP, 4 runs (100 atoms): 190 to 355 s each on 16 vCPUs (AMD EPYC, Intel Xeon).", "r²SCAN optical spectrum in VASP, 4 runs (100 atoms): 451 to 964 s each on 16 vCPUs (AMD EPYC, Intel Xeon).", "r²SCAN response to a field in VASP, with no result, 2 runs: 91 to 116 s each on 16 vCPUs (AMD EPYC, Intel Xeon)."]}